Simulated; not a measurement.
{"formula": "Y2Zn2In", "space_group": "Cmmm", "property": "Bader charges", "method": {"name": "r²SCAN, with Bader's analysis of the density", "program": "our DFT code", "known_error": "In our tests on over 100 crystals, our DFT code's and VASP's mean charges of an element differed by 0.01 e in the median, and by about 0.3 e at most, in perchlorates, where our DFT code's match a calculation with all the electrons."}, "notes": ["A Bader charge is not an oxidation state: in a salt it's usually smaller, and in an alloy it also counts how the atoms share the space.", "Our own script averages the atoms' charges, and gives any maximum of the density on a bond between two like atoms of a non-metal or metalloid to those atoms.", "Electrons between the atoms, as in an electride, count as an atom's unless the density has a maximum there."], "values": {"mean_charges_e": {"Y": 1.53, "Zn": -0.95, "In": -1.18}, "mean_basin_volumes_Å3": {"Y": 17.5, "Zn": 22.0, "In": 33.7}}, "structure": {"cell": {"a": 4.366, "b": 14.084, "c": 3.667}, "sites": [["Y", "4i", 0, 0.1267, 0], ["Zn", "4j", 0, 0.2962, 0.5], ["In", "2c", 0.5, 0, 0.5]], "relaxed_in": "r²SCAN", "starting_structure": "a calculated one from the Alexandria database"}, "ground_state": {"method": "r²SCAN", "program": "our DFT code", "energy_above_hull_meV_per_atom": 17, "magnetic_order": "none"}, "run_times": {"this_property": ["Our DFT code, r²SCAN single point with Bader charges (5 atoms, 792 k-points): 21 s on 4 vCPUs (AMD EPYC)."]}}